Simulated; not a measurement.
{"formula": "Zr4AgSi4", "space_group": "C2/m", "property": "orbital make-up of the electronic states", "method": {"name": "r²SCAN, with Löwdin's projections of the states", "program": "our DFT code", "known_error": "In our tests on 61 crystals, our DFT code and VASP agreed within 0.05 eV on a centre and 1 point on a share nine times in ten, but another choice of orbitals often changes a share by 10 to 60% of itself, and typically moves a centre by 0.1 eV, or by 0.3 for an early metal's d and 0.7 for a metal's p."}, "notes": ["Our DFT code projects the states on free atoms' orbitals, made orthogonal by Löwdin's method, and our own script averages over energy, so counts and shares are approximate.", "A shell's centre is the mean energy of the middle 80% of its filled states, over all its element's atoms, and its marks are the means around their 10% and 90% points. Its count includes its share of the bonds, so a formally empty shell has one too.", "Energies are from the Fermi level, and states are counted down to −12 eV, or −17 for Zr 4d and Si 3p. A shell may have gaps between its marks, so its centre is a mean and needn't be a level. Weight in a distant band can pull a mark far out, and the centre too.", "Densities of states are of both spins, and are converged to about 5%, except beside narrow peaks and in dips. Those at the Fermi level are averaged over about 0.1 eV, so beside a steep edge they take in its tail.", "The rest of the states lies in shells that aren't named, such as most elements' outer s, or in no orbital, as between the atoms. Most metals' empty p shells aren't projected on, so their neighbours' counts and shares take in part of that weight."], "structure": {"cell": {"a": 9.887, "b": 3.866, "c": 8.883, "beta": 110.61}, "sites": [["Zr", "4i", 0.1064, 0, 0.3835], ["Zr", "4i", 0.2457, 0, 0.8377], ["Ag", "2a", 0, 0, 0], ["Si", "4i", 0.384, 0, 0.3884], ["Si", "4i", 0.4576, 0, 0.1597]], "relaxed_in": "r²SCAN", "starting_structure": "a calculated one from the Open Quantum Materials Database"}, "values": {"filled_shells": {"Zr 4d": {"electrons_per_atom": 3.2, "centre_eV": -2.11, "lower_mark_eV": -6.2, "upper_mark_eV": -0.4}, "Ag 4d": {"electrons_per_atom": 9.6, "centre_eV": -5.88, "lower_mark_eV": -6.9, "upper_mark_eV": -4.3}, "Si 3p": {"electrons_per_atom": 3.0, "centre_eV": -3.57, "lower_mark_eV": -7.3, "upper_mark_eV": -1.5}}, "states_at_the_fermi_level_per_eV_per_atom": 0.37, "mean_states_per_eV_per_atom_in_ranges_from_the_fermi_level": {"−1.5 to 0 eV": 0.58, "−0.3 to 0 eV": 0.47, "0 to 0.3 eV": 0.31, "0 to 1.5 eV": 0.37}, "shares_at_the_fermi_level_percent": {"Zr 4d": 78, "Si 3p": 12, "Ag 4d": 3, "the rest": 8}, "states_at_the_fermi_level_per_eV_per_atom_of_its_element": {"Zr 4d": 0.65, "Ag 4d": 0.087, "Si 3p": 0.099}}, "ground_state": {"method": "r²SCAN", "program": "our DFT code", "energy_above_hull_meV_per_atom": 60, "magnetic_order": "none"}, "notes_on_the_results": {"notes": ["Within 1.5 eV of the Fermi level the density of states, per eV and atom and averaged over about 0.1 eV, is highest (0.84) at −1.30 eV. Within 1.5 eV of the Fermi level it is lowest (0.15) at +0.40 eV."]}, "run_times": {"this_property": ["Our DFT code, r²SCAN single point with density of states (9 atoms, 10×10×10 k-mesh, 19×19×19 k-mesh for the density of states): 52 s on 16 vCPUs (AMD EPYC)."]}}